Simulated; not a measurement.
{"reaction": "W(NtBu)2H(NMe2) → W(NtBu)2 + HNMe2", "what": "Reductive elimination of H–NMe2 from bis(tert-butylimido)(dimethylamido)hydridotungsten, in the gas", "ligands": {"NtBu": "tert-butylimido", "NMe2": "dimethylamido"}, "about": "Each species is calculated as one uncharged molecule in vacuum, in its lowest form found, whatever its form in a real solid, liquid or vapour. Molecules are chosen to fill series, and some have never been made.", "method": {"program": "The DFT code, in Gaussian basis sets, with all electrons and scalar relativity (X2C).", "structures": "Shapes, conformers and spins were searched with the learned potential OrbMol-v2. The lowest few of each spin were then relaxed in PBE0-D3(BJ), which also gave the harmonic vibrations. That used x2c-TZVPPall on C and H, and the energies' basis on other atoms.", "energies": "Single points on those structures, each with a search for lower electronic states, in x2c-TZVPPall (quadruple zeta from K on) with added diffuse functions, and with no counterpoise correction. Open shells are unrestricted, and so is a singlet where that lowers it. Each species has the spin that is lowest in ωB97M-V, which is the main method. ωB97M(2) is a double hybrid. Its second-order term can fail badly for a partly filled d shell, above all in the first row.", "CCSD(T)": "On restricted Hartree–Fock orbitals, in x2c-TZVPPall, plus MP2's change on going to x2c-QZVPPall with added diffuse functions. Hf to Hg instead have cc-pwCVTZ-PP and cc-pwCVQZ-PP, with core potentials. The valence is correlated, with any shells just under it, and the rest is frozen. It isn't extrapolated to a complete basis.", "thermal_terms": "An ideal gas at 1 bar, of rigid rotors with PBE0-D3(BJ)'s unscaled harmonic vibrations. The entropy of modes under about 100 cm⁻¹ is damped by Grimme's formula. Only one conformer counts, so entropies and free energies of floppy molecules are rough. All the methods share these terms, and the spin–orbit shift.", "charges_and_bond_orders": "Intrinsic charges and spin populations come from the DFT code's own form of intrinsic atomic orbitals, and bond orders are Wiberg–Mayer indices in similar orbitals.", "spin_orbit_coupling": "Its shift is that of self-consistent two-component PBE0, in a triple-zeta basis with spin–orbit core potentials on heavy atoms. A light degenerate radical has its first-order lowering instead, and a free F, Cl or Br atom has its hydride's shift plus that lowering (an atom's from the DFT code's built-in PBE atom)."}, "check_against_measurements": "This reaction counts as unchecked, as the check had too few cases like it. On 16 measured enthalpies of reductive elimination (of H2, CH4, SiH4 or a halogen, mostly from groups 13 and 14), ωB97M-V is off by a mean of 11 kJ/mol (3.7%), and passes the marks that were set beforehand.", "check_of_the_search": "Of 139 random reactions that were searched again, with 2.5 times the effort and other random starts, 0 of 263 species and 2 of 32 saddles came out over 4 kJ/mol lower. The largest fall in a barrier was 41 kJ/mol (13%). The reaction enthalpies moved by a mean of 0.1 kJ/mol (0.04%). That leaves out 1 whose repeat hadn't ended.", "doubts": ["Some of these results are doubtful; see the notes after them."], "products_less_reactants": {"enthalpy_at_298_K_kJ_per_mol": {"ωB97M-V": 328.3, "PBE0-D3(BJ)": 332.3, "r²SCAN-D4": 340.7, "ωB97M(2)": 332.6, "CCSD(T)": 314.1}, "agreement": "The 5 values agree on its sign. They span 27 kJ/mol, or 8% of ωB97M-V's.", "its_parts_kJ_per_mol": {"ωB97M-V electronic energy": 322.5, "spin–orbit shift": -1.8, "PBE0-D3(BJ) zero-point energy": 7.9, "heating to 298 K": -0.4}, "PBE0-D3(BJ)_entropy_at_298_K_J_per_mol_K": 166, "ωB97M-V_Gibbs_energy_at_1_bar_kJ_per_mol": {"298 K": 279, "500 K": 243, "700 K": 209}, "D3(BJ)_dispersion's_part_of_PBE0's_value_kJ_per_mol": 16.7}, "barrier": {"path": "One step, in the reactant's spin, in which a hydrogen moves from the centre to the ligand, which leaves. No other mechanism was searched, and one may be faster.", "search": "It's the lowest found in 48 tries with the learned potential OrbMol-v2, refined in PBE0-D3(BJ). Only the potential's own saddle, which lies close by, was followed downhill to both sides.", "check_against_measurements": "This reaction counts as unchecked, as the check had too few cases like it. A check on 9 measured activation energies (of β-hydride elimination from alkyls of B, Al and Ga, and of the decay of SiH4, Si2H6 and GeH4) missed its marks, as only 5 gave a saddle in PBE0. With ωB97M-V added for such saddles, 9 of the same cases give one, and ωB97M-V is off by a mean of 10 kJ/mol (6.3%), and most on Si2H6, whose saddle lies under its products. Its changes between like molecules are 83% off, and too few are clear for a verdict.", "notes": ["In enthalpy the saddle lies below the separate products, so parting those takes more than this barrier."], "from_the_separate_reactants_to_the_saddle_without_tunnelling": {"enthalpy_at_298_K_kJ_per_mol": {"ωB97M-V": 221.0, "PBE0-D3(BJ)": 218.5, "r²SCAN-D4": 219.8, "ωB97M(2)": 215.2, "CCSD(T)": 209.3}, "agreement": "The 5 values agree on its sign. They span 12 kJ/mol, or 5% of ωB97M-V's.", "its_parts_kJ_per_mol": {"ωB97M-V electronic energy": 223.5, "spin–orbit shift": -0.1, "PBE0-D3(BJ) zero-point energy": -2.2, "heating to 298 K": -0.2}, "PBE0-D3(BJ)_entropy_at_298_K_J_per_mol_K": 0, "ωB97M-V_Gibbs_energy_at_1_bar_kJ_per_mol": {"298 K": 221, "500 K": 222, "700 K": 223}, "D3(BJ)_dispersion's_part_of_PBE0's_value_kJ_per_mol": 2.8}, "saddle_in_PBE0-D3(BJ)": {"imaginary_wavenumber_cm⁻¹": 1087, "breaking": [{"bond": "W–H", "length_Å": 1.872, "order": 0.42}, {"bond": "W–N", "length_Å": 2.06, "order": 0.68}], "forming": [{"bond": "N–H", "length_Å": 1.275, "order": 0.49}], "moving_hydrogen's_intrinsic_charge_e": 0.12, "centre's_intrinsic_charge_e": 0.82, "atoms_Å": "W 0.000 0.000 0.000; C -3.612 1.345 -1.333; C -2.617 0.258 -1.740; C -3.285 -1.114 -1.663; C -2.113 0.516 -3.158; N -1.507 0.287 -0.837; H -3.962 1.174 -0.314; H -3.135 2.326 -1.374; H -4.476 1.351 -2.001; H -3.623 -1.314 -0.645; H -2.575 -1.893 -1.944; H -4.145 -1.162 -2.334; H -1.606 1.480 -3.209; H -2.945 0.518 -3.867; H -1.402 -0.257 -3.450; C 1.351 -3.658 -0.649; C 1.552 -2.349 -1.411; C 0.842 -2.416 -2.761; C 3.044 -2.089 -1.619; N 1.010 -1.282 -0.628; H 0.287 -3.837 -0.484; H 1.765 -4.498 -1.212; H 1.844 -3.611 0.323; H -0.225 -2.591 -2.614; H 0.963 -1.473 -3.295; H 1.249 -3.223 -3.375; H 3.191 -1.139 -2.135; H 3.496 -2.885 -2.215; H 3.557 -2.041 -0.657; H 0.958 1.582 0.290; C -0.139 2.363 2.017; N 0.661 1.263 1.488; C 1.930 1.089 2.186; H -1.026 2.502 1.401; H 0.441 3.292 2.035; H -0.451 2.125 3.034; H 1.737 0.772 3.212; H 2.495 2.027 2.209; H 2.521 0.322 1.688"}}, "rates": {"method": "Transition-state theory for this one path, with no tunnelling or recrossing. It's capped where the step or its reverse would outrun the collisions of hard spheres 5 Å across. It's the forward rate alone, in the high-pressure limit, so a small molecule at a reactor's pressure can be far slower, and a surface far faster. The rates aren't checked against measurements, and an error of 10 kJ/mol changes one 8-fold at 300 °C. The methods share their entropies, whose error can be tenfold too, and isn't in the spread.", "200 °C": {"log10_of_the_rate_per_s": {"ωB97M-V": -17.6, "PBE0-D3(BJ)": -18.0, "r²SCAN-D4": -19.0, "ωB97M(2)": -18.1, "CCSD(T)": -16.0}, "spread_across_methods_in_powers_of_ten": 2.9, "in_ωB97M-V": {"set_by": "the products' parting", "ΔH_kJ_per_mol": 325, "log10_of_the_prefactor_of_exp(−ΔH/RT)_per_s": 18.3}}, "300 °C": {"log10_of_the_rate_per_s": {"ωB97M-V": -11.3, "PBE0-D3(BJ)": -11.6, "r²SCAN-D4": -12.4, "ωB97M(2)": -11.7, "CCSD(T)": -10.0}, "spread_across_methods_in_powers_of_ten": 2.4, "in_ωB97M-V": {"set_by": "the products' parting", "ΔH_kJ_per_mol": 323, "log10_of_the_prefactor_of_exp(−ΔH/RT)_per_s": 18.2}}, "400 °C": {"log10_of_the_rate_per_s": {"ωB97M-V": -6.8, "PBE0-D3(BJ)": -7.2, "r²SCAN-D4": -7.8, "ωB97M(2)": -7.2, "CCSD(T)": -5.7}, "spread_across_methods_in_powers_of_ten": 2.1, "in_ωB97M-V": {"set_by": "the products' parting", "ΔH_kJ_per_mol": 321, "log10_of_the_prefactor_of_exp(−ΔH/RT)_per_s": 18.1}}}, "species": [{"species": "W(NtBu)2H(NMe2)", "name": "bis(tert-butylimido)(dimethylamido)hydridotungsten", "formula": "C10H25N3W", "spin": "singlet", "starts_relaxed": {"by the learned potential": 40, "by DFT, until clearly higher": 2}, "in_PBE0-D3(BJ)": {"bonds_to_the_centre": [{"ligand": "NtBu", "count": 2, "distances_Å": {"W–N": 1.751}, "bond_order": 1.84, "relaxed_force_constant_N_per_m": 735, "ligand's_intrinsic_charge_e": -0.42}, {"ligand": "H", "count": 1, "distances_Å": {"W–H": 1.721}, "bond_order": 0.78, "relaxed_force_constant_N_per_m": 221, "ligand's_intrinsic_charge_e": -0.26}, {"ligand": "NMe2", "count": 1, "distances_Å": {"W–N": 1.945}, "bond_order": 0.98, "relaxed_force_constant_N_per_m": 390, "ligand's_intrinsic_charge_e": -0.22}], "angles_degrees": {"H–W–N": [102, 109], "N–W–N": [113, 116]}, "centre's_charge_e": {"intrinsic": 1.32, "Bader": 2.35}, "dipole_moment_D": 2.11, "highest_filled_level_eV": -6.69, "orbital_gap_eV": 5.93, "zero_point_energy_kJ_per_mol": 900.4, "entropy_at_298_K_J_per_mol_K": 607, "strongest_harmonic_infrared_bands_[cm⁻¹,km/mol]": [[1013, 140], [1303, 475], [3002, 179], [3048, 164], [3134, 214]], "atoms_Å": "W 0.000 0.000 0.000; C -3.483 -1.265 -0.986; C -2.673 -0.152 -1.649; C -2.202 -0.597 -3.032; C -3.525 1.111 -1.770; N -1.536 0.143 -0.829; H -2.878 -2.167 -0.886; H -3.809 -0.957 0.009; H -4.367 -1.502 -1.583; H -1.589 -1.496 -2.951; H -1.600 0.185 -3.495; H -3.054 -0.813 -3.681; H -3.864 1.436 -0.785; H -4.401 0.927 -2.396; H -2.943 1.919 -2.215; C 0.000 -3.684 -0.788; C 1.245 -2.803 -0.706; C 1.889 -2.680 -2.086; C 2.242 -3.401 0.286; N 0.875 -1.495 -0.254; H -0.713 -3.264 -1.498; H 0.264 -4.692 -1.113; H -0.485 -3.749 0.188; H 1.181 -2.250 -2.795; H 2.763 -2.029 -2.039; H 2.202 -3.660 -2.452; H 3.125 -2.765 0.364; H 2.558 -4.396 -0.035; H 1.789 -3.484 1.276; H 0.979 1.140 -0.840; C -1.171 1.309 2.436; N -0.103 0.507 1.875; C 0.767 -0.024 2.905; H -1.827 1.679 1.651; H -0.759 2.168 2.978; H -1.769 0.722 3.146; H 0.199 -0.630 3.622; H 1.244 0.792 3.460; H 1.547 -0.645 2.466"}}, {"species": "W(NtBu)2", "name": "bis(tert-butylimido)tungsten", "formula": "C8H18N2W", "spin": "singlet", "⟨S²⟩_in_ωB97M-V": 0.273, "spins_tried": ["singlet", "triplet"], "electronic_energies_of_other_low_spins_over_this_one_kJ_per_mol": {"triplet": {"ωB97M-V": 35.6, "PBE0-D3(BJ)": 26.4, "r²SCAN-D4": 23.2, "ωB97M(2)": 42.4}}, "starts_relaxed": {"by the learned potential": 78, "by DFT, until clearly higher": 4}, "in_PBE0-D3(BJ)": {"bonds_to_the_centre": [{"ligand": "NtBu", "count": 2, "distances_Å": {"W–N": 1.726}, "bond_order": 2.12, "relaxed_force_constant_N_per_m": 787, "ligand's_intrinsic_charge_e": -0.31}], "angles_degrees": {"N–W–N": [113]}, "centre's_charge_e": {"intrinsic": 0.61, "Bader": 1.39}, "centre's_intrinsic_spin_population": 0.0, "dipole_moment_D": 0.92, "highest_filled_level_eV": -5.34, "orbital_gap_eV": 3.43, "zero_point_energy_kJ_per_mol": 665.3, "entropy_at_298_K_J_per_mol_K": 502, "strongest_harmonic_infrared_bands_[cm⁻¹,km/mol]": [[1300, 269], [1356, 81], [3051, 103], [3135, 120], [3142, 106]], "atoms_Å": "W 0.000 0.000 0.000; C 0.583 -2.915 -2.282; C -0.128 -2.970 -0.933; C -1.506 -3.610 -1.098; C 0.698 -3.762 0.078; N -0.325 -1.640 -0.432; H 1.577 -2.480 -2.175; H 0.690 -3.921 -2.695; H 0.016 -2.306 -2.986; H -2.031 -3.634 -0.142; H -2.108 -3.040 -1.807; H -1.406 -4.633 -1.467; H 1.675 -3.300 0.221; H 0.191 -3.790 1.043; H 0.842 -4.786 -0.271; C 3.713 1.630 -0.273; C 2.974 0.413 -0.829; C 2.979 0.451 -2.355; C 3.629 -0.868 -0.321; N 1.617 0.481 -0.367; H 3.238 2.551 -0.613; H 4.752 1.628 -0.609; H 3.699 1.618 0.818; H 4.005 0.423 -2.730; H 2.501 1.364 -2.713; H 2.434 -0.400 -2.762; H 4.677 -0.903 -0.623; H 3.124 -1.745 -0.727; H 3.577 -0.916 0.768"}}, {"species": "HNMe2", "name": "dimethylamine", "formula": "C2H7N", "smiles": "CNC", "spin": "singlet"}], "notes_on_the_results": {"doubts": ["In ωB97M-V, W(NtBu)2 is a mixture of spins (⟨S²⟩ is 0.27, against 0.00 for a pure singlet), and its energy isn't corrected for that."]}, "run_times": ["search over shapes, conformers and spins, with the learned potential OrbMol-v2, 3 runs (10 to 39 atoms): 16 to 549 s each on 4 vCPUs (AMD EPYC, Intel Xeon).", "PBE0-D3(BJ) relaxations and vibrations, in the DFT code, 2 runs (29 to 39 atoms): 508 to 1,921 s each on 16 vCPUs (AMD EPYC).", "single points in four functionals, with PBE0's charges and bond orders, in the DFT code, 4 runs (29 to 39 atoms): 202 to 689 s each on 16 vCPUs (AMD EPYC).", "PBE0-D3(BJ) relaxations and vibrations, in the DFT code (10 atoms): 17 s on 4 vCPUs (AMD EPYC).", "single points in four functionals, with PBE0's charges and bond orders, in the DFT code (10 atoms): 28 s on 4 vCPUs (AMD EPYC).", "PBE0 single points without and with spin–orbit coupling, in the DFT code, 2 runs (39 atoms): 21 to 39 s each on 16 vCPUs (AMD EPYC).", "CCSD(T) in a triple-zeta basis, and MP2 in a quadruple-zeta one, in the DFT code (39 atoms): 167 s on one H100.", "PBE0 single points without and with spin–orbit coupling, in the DFT code (29 atoms): 283 s on 8 vCPUs (AMD EPYC).", "CCSD(T) in a triple-zeta basis, and MP2 in a quadruple-zeta one, in the DFT code, 2 runs (29 to 39 atoms): 94 to 180 s each on one H200.", "PBE0 single points without and with spin–orbit coupling, in the DFT code (10 atoms): 4 s on 4 vCPUs (AMD EPYC).", "CCSD(T) in a triple-zeta basis, and MP2 in a quadruple-zeta one, in the DFT code (10 atoms): 11 s on 8 vCPUs (AMD EPYC).", "search for the saddle point, with the learned potential OrbMol-v2 (39 atoms): 1,284 s on 4 vCPUs (AMD EPYC).", "PBE0-D3(BJ) saddle search and vibrations, in the DFT code (39 atoms): 453 s on 16 vCPUs (AMD EPYC)."]}